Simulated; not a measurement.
{"formula": "SrPuO3", "space_group": "Imma", "property": "effective masses", "method": {"name": "r²SCAN without spin–orbit coupling or phonons, as the bare bands' conductivity masses, averaged over each edge's carriers at 300 K", "program": "The DFT code and BoltzTraP2 26.3.1"}, "notes": ["A carrier's mass is the harmonic mean over directions.", "The distance to the next band is the least at one k-point, among the states within 0.1 eV of the edge.", "The moments are held in their order, which a real crystal may have lost at 300 K. Another order, even of nearly the same energy, can halve or double a heavy mass.", "Values are capped at 50 mₑ. A heavier mass is only rough, and the interpolation's noise can make it far too light.", "In reality an actinide's 5f bands are much changed by spin–orbit coupling and by correlation, which are left out, so the figures for any edge that is made of them are only a rough guide.", "The remaining notes are on the crystal's structure and ground state.", "A partly filled 5f shell has several states in r²SCAN, and a calculation can end in one that is up to 0.1 eV per atom above the lowest, with another gap and another ranking of the magnetic orders.", "r²SCAN puts the filled 5f levels of plutonium too high and the empty ones too low, so the real gap may be much wider than r²SCAN's, as it was by 1.5 to 2 eV in our tests of three dioxides.", "r²SCAN can choose the wrong magnetic order, or give one to a crystal that really has none."], "caution": "Some of these results are doubtful; see the notes after them.", "structure": {"cell": {"a": 6.063, "b": 8.592, "c": 6.074}, "sites": [["Sr", "4e", 0, 0.25, 0.4763], ["Pu", "4a", 0, 0, 0], ["O", "4e", 0, 0.25, 0.8915], ["O", "8g", 0.25, 0.066, 0.25]], "relaxed_in": "r²SCAN", "starting_structure": "a calculated one from the Alexandria database"}, "values": {"electron_mass_mₑ": 8.4, "electron_masses_by_direction_mₑ": {"along b": 3.1, "along a": 36, "along c": "over 50"}, "electron_density_of_states_mass_mₑ": 10, "effective_density_of_conduction_states_at_300_K_per_cm3": 8.4e+20, "distance_to_the_next_conduction_band_of_its_spin_eV": 0.13, "hole_mass_mₑ": 4.8, "hole_masses_by_direction_mₑ": {"along b": 1.7, "along c": 49, "along a": "over 50"}, "hole_density_of_states_mass_mₑ": 7.9, "effective_density_of_valence_states_at_300_K_per_cm3": 5.5e+20, "distance_to_the_next_valence_band_of_its_spin_eV": 0.17}, "ground_state": {"method": "r²SCAN", "program": "dft", "energy_above_hull_meV_per_atom": 42, "magnetic_order": "antiferromagnetic"}, "notes_on_the_results": {"notes": ["Electrons: 3.12 mₑ along b, 35.8 along a and 140 along c, with a harmonic mean of 8.44. Their density-of-states mass, with all bands and valleys, is 10.4 mₑ. At the edge's own wavevector, the next band of its spin lies 0.29 eV higher. Among the states within 0.1 eV of the edge, that vertical distance falls to about 0.13 eV.", "Holes: 1.67 mₑ along b, 49.1 along c and 87 along a, with a harmonic mean of 4.76. Their density-of-states mass, with all bands and valleys, is 7.88 mₑ. At the edge's own wavevector, the next band of its spin lies 0.21 eV lower. Among the states within 0.1 eV of the edge, that vertical distance falls to about 0.17 eV.", "The gap of these bands, 0.93 eV, is well under HSE06's, 3.09, so their edges may be other states than the real ones, or have other shapes.", "The magnetic cell is twice as large as the crystal's primitive cell. That folds the bands, so the next band can be the same one, brought from another wavevector.", "The remaining notes are on the crystal's structure and ground state.", "Another structure of this formula, one built by analogy in space group Pnma, lies 20 meV per atom below the crystal.", "The ground state's moments on plutonium are the spins alone, without the orbital moments that spin–orbit coupling brings. The real moments on plutonium, and their order, may be quite different, or they may vanish."], "on_the_method": {"known_error": "We have no test on magnets or on bands as narrow as its electrons' and holes', whose masses depend strongly on the functional, and whose real carriers often hop as small polarons."}}, "run_times": {"this_property": ["r²SCAN single point with band energies, 6 runs (20 atoms, 108 k-points, spin-polarised): from 32 s (bands at 45 k-points) to 3.1 min (bands at 320 k-points) on 16 vCPUs, summing to 12 min.", "BoltzTraP2, band interpolation and Boltzmann transport (20 atoms, 18 bands, 527 irreducible k-points): 7 s on 4 vCPUs (AMD EPYC).", "Together these used 3.2 vCPU-hours."]}}